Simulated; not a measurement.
{"step": "Pt(CH3)3(Cp)* → Pt(CH3)3* + (Cp)*", "abbreviations": {"Cp": "cyclopentadienyl, C5H5"}, "face": "Pt(111)", "about": "Part of a network of reactions for the thermal atomic layer deposition of Pt on itself. The slab was cut from the crystal at rev-vdW-DF2's lattice (a = 3.954 Å), and is 6.8 Å thick, with its lowest 50% of atoms held. In rev-vdW-DF2's tests of this slab with Cl, CO and an adatom, a finer k-mesh than the energies' moved an energy of adsorption by up to 0.02 eV (1.5%), a wider cell (where the site was the same) by 0.03 eV (1.7%), and more held layers by 0.04 eV (2.7%), where the percentages are of those energies' mean size.", "method": "Plane-wave PAW DFT in our DFT code. rev-vdW-DF2 made the structures and vibrations, from starts that learned potentials proposed, and r²SCAN+rVV10, optB88-vdW and RPBE are single points on those structures. optB88-vdW is close kin to rev-vdW-DF2, so their agreement shows little, and RPBE has no dispersion, so it binds large fragments too weakly. A star marks what is adsorbed. Each fragment is alone in its cell on a clean face, where a film that grows is crowded and rough. Energies are electronic, with no zero-point energy unless they say so. The slab is Pt76, with its lowest 38 atoms held, in a cell of 1.29 nm² by 27.5 Å, with a dipole correction. Its k-mesh is 2×2 shifted for structures and 3×3 shifted for energies, which are extrapolated from a Gaussian smearing of 0.2 eV. Each energy had a search for lower electronic states. rev-vdW-DF2's also tested for a magnet, and the other methods have spin only where it found one. Wavenumbers are with the slab held still, so by the reduced mass the stretch of a bond to one of its atoms is too low, by up to about half where that atom is much the lighter. Reactants and products are each at their lowest found, and apart, from runs that aren't among those timed here. For a metal complex that any cycle doses, a whole silane, H2, O2, O3 and N2O, that is only among the forms in which it lands from the gas. Free molecules and solids were relaxed in rev-vdW-DF2 too, in cells and meshes of their own, and each method has one cutoff for them and the slab. Atoms count as bonded within 1.22 times the sum of their covalent radii plus 0.1 Å, and hollows of different stacking aren't told apart.", "search": "The learned potential PET-MAD began 32 scans, and refined the lowest, which it also tried at 24 other places. Another learned potential climbed from 32 copies of the lowest tops. DFT tried 3 of the lowest paths, and a lower one may exist. Moves between sites and conformers are taken to be faster than the step. One calculator jumped between all these structures, which is the likely cause of any warning on its trajectory's energy.", "known_errors": ["Against 15 barriers of small molecules on Ru, Rh, Ir and NiAl, derived from measurements (three are those of functionals that match molecular beams, one of them RPBE), the mean absolute error was 0.41 eV (46% of the mean size) in rev-vdW-DF2, 0.50 (55%) in r²SCAN+rVV10, 0.35 (39%) in optB88-vdW and 0.16 (18%) in RPBE. On average rev-vdW-DF2 put the 7 from the gas 0.56 eV (77%) too low, the 5 splittings on the surface 0.29 eV (31%) too low and the 3 recombinations 0.28 eV (22%) too high. In rev-vdW-DF2, 29 differences between them of over 0.2 eV (0.87 on average) were 58% off, and 86% had the right sign. So rev-vdW-DF2 missed our pass mark (0.2 eV and 25%, with differences under 50% off and 85% right in sign). RPBE met it. Trends between faces are barely tested. No measured case had a halogen, a precursor or a large ligand, or was on Mo or a silicide.", "In all 26 whole reactions that were checked against tabulated enthalpies (of metal halides, carbonyls and RuO₄), all four methods put the way from the gaseous precursor to the film too far uphill, by a mean 1.6 to 1.9 eV a molecule (47% to 57% of the mean size). Their spread doesn't show this error, and how it's shared among the steps is unknown.", "A random 162 steps were searched again on PET-MAD alone, about three times as hard and from another seed. In rev-vdW-DF2 its top was over 0.1 eV lower (about 14% of a typical barrier) in 24, and that much higher in 11. Only 10 of the lower ones were converged saddles that lead to the products, and those were at most 0.5 eV lower.", "As a test of the program alone, VASP made r²SCAN+rVV10 single points on the same structures for 1099 steps of smaller fragments without spin. Its barriers differed from our DFT code's by a mean 0.004 eV (0.6% of their mean size), and by at most 0.03."], "outcome": "On the lowest proposed path DFT couldn't converge this step's saddle, so the barrier is only an estimate, which may be too high or too low. The top is no stationary point: DFT relaxed it with its reacting coordinates held where PET-MAD's path was highest, and with springs on any other bond within the adsorbate that was about to part. Its distances from the slab were held too, as a first relaxation slid away from that point or was otherwise unsound. ", "reaction_energy_eV": {"rev-vdW-DF2": -2.43, "r²SCAN+rVV10": -2.7, "optB88-vdW": -2.38, "RPBE": -1.78, "range": "0.92 eV, 40% of their mean size (0.32 eV without RPBE)", "signs": "agree"}, "in_rev-vdW-DF2": {"apart": {"Pt(CH3)3(Cp)*": "C to 1 Pt (×3)", "Pt(CH3)3*": "Pt to 3 Pt", "(Cp)*": "C to 1 Pt (×5)"}, "at_the_top": {"bonds_to_the_slab_Å": {"C14–Pt(s)": [2.12], "C16–Pt(s)": [2.2], "C18–Pt(s)": [2.23], "C20–Pt(s)": [2.25], "C22–Pt(s)": [2.27]}, "own_bonds_Å": {"Pt1–C2": 2.07, "Pt1–C6": 2.02, "Pt1–C10": 2.02, "C14–C16": 1.5, "C16–C18": 1.46, "C18–C20": 1.48, "C14–C22": 1.49, "C20–C22": 1.43}, "bader_charge_e": 0.48, "bader_charges_e": {"Pt1": 0.4, "C2": -0.08, "C6": -0.07, "C10": -0.06, "C14": -0.04, "C16": -0.14, "C18": -0.14, "C20": -0.05, "C22": -0.05}, "work_function_eV": {"clean": 5.95, "with_it": 3.72}, "d_band_centre_of_the_bonded_atoms_when_clean_eV": -2.18, "largest_move_of_a_slab_atom_Å": 0.18, "wavenumbers_cm-1": "45i 7i 37 44 45 65 100 122 135 137 147 162 173 182 197 247 310 368 479 522 551 565 604 694 735 748 758 781 791 803 803 821 825 841 855 880 909 920 958 999 1035 1189 1194 1213 1221 1247 1261 1303 1350 1353 1374 1386 1393 1407 1415 2781 2887 2925 2927 2930 2992 3016 3021 3025 3037 3040 3050 3101 3113"}}, "notes": ["Pt(CH3)3(Cp)* is taken as it lands from the gas, with no full bond from its Pt to the slab. A form with one may be much lower, and may be the one in which it lands on another face.", "In RPBE the reactant lies above the free molecule at this structure, so that method's rates here mean little."], "run_times": ["a search for a fragment's poses with the learned potential PET-MAD (99 atoms): 1,428 s on 16 vCPUs (Intel Xeon).", "a search for a step's saddles with the learned potential PET-MAD (99 atoms): 2,236 s on 16 vCPUs (AMD EPYC).", "rev-vdW-DF2 search for a saddle and its ends in our DFT code, with the learned potential PET-MAD choosing the steps (99 atoms): 6,393 s on 16 vCPUs (Intel Xeon).", "rev-vdW-DF2 relaxation of a slab in our DFT code (76 atoms): 85 s on 16 vCPUs (Intel Xeon).", "rev-vdW-DF2 single point on a slab in our DFT code, with a search for lower electronic states, 3 runs (76 to 99 atoms): 122 to 1,345 s each on 16 vCPUs (Intel Xeon).", "r²SCAN+rVV10 single point on a slab in our DFT code, with a search for lower electronic states, 2 runs (76 to 99 atoms): 315 to 477 s each on 16 vCPUs (AMD EPYC).", "optB88-vdW single point on a slab in our DFT code, with a search for lower electronic states, 2 runs (76 to 99 atoms): 141 to 224 s each on 16 vCPUs (Intel Xeon).", "RPBE single point on a slab in our DFT code, with a search for lower electronic states, 2 runs (76 to 99 atoms): 75 to 178 s each on 16 vCPUs (Intel Xeon).", "searches for saddles and their ends with a learned potential, and not DFT (99 atoms): 25 s on one shared H100.", "rev-vdW-DF2 relaxation of a held top in our DFT code, with the learned potential PET-MAD choosing the steps (99 atoms): 152 s on 16 vCPUs (Intel Xeon).", "rev-vdW-DF2 force constants of an adsorbate by finite differences in our DFT code, 4 runs (99 atoms): 827 to 1,898 s each on 16 vCPUs (AMD EPYC, Intel Xeon)."]}